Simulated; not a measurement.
{"formula": "ScV6Ge6", "space_group": "P6/mmm", "property": "optical response and colour of a metal", "method": {"name": "r²SCAN", "program": "dft", "known_error": "In our tests on 21 metals, its reflectance near 633 nm missed the measured one by 4 percentage points in the median, but by 19 to 28 in copper, TiN and AuAl₂, and in an earlier test by 38 in VN."}, "notes": ["The spectrum is that of independent particles, without local fields or spin–orbit coupling. The free electrons' damping isn't calculated, but taken as 0.1 eV. The transitions between bands are smeared by 0.1 eV, and their lifetimes, which would smooth peaks and dips, are left out.", "A reflectance is a flat surface's at normal incidence, and the colour is that of its mirror reflection in daylight. They and ε are means over polarisations. The film is free-standing and has that mean ε, and the sunlight is AM1.5G. The sphere is far smaller than the wavelength, and a value for a range is a mean over photon energy.", "The lowest plasmon is taken as the first energy at which ε₁ rises through zero with an ε₂ under 2, or under 5 if that zero is sharp. The strongest peak of energy loss can lie far higher. Over 8 eV ε₁ often grazes zero, so the plasmon can be many eV wide, and another zero could have counted. Its energy hasn't been tested against measurement."], "structure": {"cell": {"a": 5.167, "c": 8.423}, "sites": [["Sc", "1a", 0, 0, 0], ["V", "6i", 0.5, 0, 0.2501], ["Ge", "2c", "1/3", "2/3", 0], ["Ge", "2d", "1/3", "2/3", 0.5], ["Ge", "2e", 0, 0, 0.3271]], "relaxed_in": "r²SCAN", "starting_structure": "a calculated one, made by putting other elements into a structure from the Materials Project or the Crystallography Open Database and relaxing it with the learned potential PET-OMat"}, "values": {"unscreened_plasma_energy_of_free_electrons_eV": 2.36, "least_unscreened_plasma_energy_over_polarisations_eV": 2.05, "polarisation_of_plasmon_and_onset": "across c", "lowest_plasmon_eV": 19.12, "interband_onset_eV": null, "reflectance_percent": {"450 nm": 44, "550 nm": 46, "633 nm": 50, "650 nm": 51}, "permittivity_at_633_nm": {"ε1": 1.7, "ε2": 18}, "interband_ε2": {"0.5 eV": 62, "0.75 eV": 63, "1 eV": 39, "1.25 eV": 35, "1.5 eV": 26, "2 eV": 17, "3 eV": 14, "5 eV": 15}, "colour_CIELAB": {"L*": 74, "a*": 2, "b*": 3, "C*": 3}, "sunlight_absorbed_by_an_opaque_piece_percent": 45, "daylight_through_a_10_nm_film_percent": 27, "width_of_hyperbolic_range_eV": 0.0, "absorption_of_a_small_sphere_in_water_um2_per_um3": {"400 to 700 nm": 13, "700 to 1350 nm": 4.9}, "mean_interband_ε2_from_800_to_2500_nm": 45}, "ground_state": {"method": "r²SCAN", "program": "dft", "energy_above_hull_meV_per_atom": 1, "magnetic_order": "none"}, "notes_on_the_results": {"notes": ["The free electrons' plasma energy is 2.36 eV (2.5 across c and 2.0 along c). The plasmon is given for light polarised across c, where the crystal conducts best. That polarisation's ε₁ first rises through zero at 0.30 eV, but with an ε₂ of 95 that is too damped to count as a plasmon. The lowest zero that is sharp, or has little loss, is the plasmon at 19.12 eV.", "Up to 8 eV, the mean ε₂ of the transitions between bands has a local peak of 17 at 3.9 eV. For light polarised across c, the ε₂ of the transitions between bands is already over 1 at 0.3 eV, the lowest energy that is looked at, so no onset is given. A clear window, in which it stays under 1 just above the plasmon, is looked for only where the plasmon lies under 5 eV.", "At 633 nm, depending on the polarisation, it reflects 49% across c and 52% along c, a contrast of 3 points.", "The absorption of a small sphere of it in water has no strong, clear peak between 0.5 and 5 eV, but rises to 34 μm² per μm³ by 5 eV. The sphere's plasmon needs ε₁ near −3.5 and a small ε₂.", "From 0.77 eV to 1.84 eV, ε₁ is negative for one polarisation and positive for another, and that is the widest of several such stretches. But to count as hyperbolic it has to be larger in size than ε₂ in both, and no such range is 0.05 eV wide. Within that stretch it comes nearest at 0.88 eV, where ε is −8.4 + 53i across c and 15 + 39i along c."]}, "run_times": {"this_property": ["r²SCAN single point with independent-particle optics (13 atoms, 405 k-points, 182 bands, k·p interpolation between the k-points): 98 s on 4 vCPUs (AMD EPYC)."]}}